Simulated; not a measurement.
{"formula": "Co2Ni5Pd2", "space_group": "C2/m", "property": "plasma frequency and Fermi velocity", "method": {"name": "r²SCAN", "program": "The DFT code and BoltzTraP2 26.3.1", "known_error": "In our tests on 28 metals, its plasma frequencies missed the measured ones by 13% in the median and were mostly too high, most of all in the magnets Fe and FeSn, at 1.7 and 2.6 times the measured."}, "notes": ["BoltzTraP2 interpolated the bands from 4225 irreducible k-points. The sums over the Fermi surface are at 300 K, without spin–orbit coupling. The plasma frequency is Drude's, unscreened. All electrons are taken to have one mean free path λ, which isn't calculated. Correlations that make electrons heavier are left out.", "These are the figures of the magnetic order that is given, and can change much with that order.", "The remaining notes are on the crystal's structure and ground state.", "r²SCAN puts the magnetic metals Cr, Fe and Co too low in energy beside many of their compounds, so one that has been made can seem unstable, most of all where that element is among its competing phases.", "r²SCAN can give a metal moments that are too large, or that the real one lacks, and can choose the wrong order."], "structure": {"cell": {"a": 10.895, "b": 3.586, "c": 5.656, "beta": 108.46}, "sites": [["Co", "4i", 0.2247, 0, 0.3325], ["Ni", "2a", 0, 0, 0], ["Ni", "4i", 0.1196, 0, 0.675], ["Ni", "4i", 0.3282, 0, 0.0019], ["Pd", "4i", 0.4428, 0, 0.6724]], "relaxed_in": "r²SCAN", "starting_structure": "a calculated one from the Alexandria database"}, "values": {"plasma_frequency_eV": 5.71, "rms_fermi_velocity_1e5_m_per_s": 4.24, "resistivity_times_mean_free_path_1e-16_ohm_m2": 8.55, "lowest_plasma_frequency_eV": 5.44, "highest_plasma_frequency_eV": 6.11, "resistivity_times_mean_free_path_along_best_axis_1e-16_ohm_m2": 7.62, "resistivity_times_mean_free_path_along_worst_axis_1e-16_ohm_m2": 9.16, "spin_polarisation_of_current_percent": 50}, "ground_state": {"method": "r²SCAN", "program": "dft", "energy_above_hull_meV_per_atom": 51, "magnetic_order": "ferromagnetic"}, "notes_on_the_results": {"notes": ["The plasma frequency is 6.11 eV at 19° from the normal to the bc plane, 5.57 along b and 5.44 at 19° from c, with a root mean square of 5.71.", "The resistivity times λ is 7.62 × 10⁻¹⁶ Ω m² at 17° from the normal to the ab plane, 9.04 at 17° from a and 9.16 along b, with a harmonic mean of 8.55.", "The mean plasma frequency is 4.94 eV for the majority spin and 2.86 eV for the minority spin, which add in squares. In these sums the two spins have 0.12 and 0.69 states per eV and atom, with root-mean-square velocities of 9.54 and 2.30 × 10⁵ m/s. With one relaxation time, the current's spin polarisation is 50%, in favour of the majority spin."]}, "run_times": {"this_property": ["r²SCAN single point with band energies, 21 runs (9 atoms, 972 k-points, spin-polarised): from 31 s to 48 s (both of those: bands at 384 k-points) on 16 vCPUs, summing to 14 min.", "BoltzTraP2, band interpolation and Boltzmann transport, 3 runs (9 atoms, 17 bands): from 39 s (558 irreducible k-points) to 64 s (1,513 irreducible k-points) on 4 vCPUs (AMD EPYC), summing to 2.4 min.", "BoltzTraP2, band interpolation and Boltzmann transport (9 atoms, 17 bands, 4,225 irreducible k-points): 1.9 min on 32 vCPUs (AMD EPYC).", "Together these used 4.9 vCPU-hours."]}}